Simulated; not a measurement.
{"formula": "Nd3AgSiSe7", "space_group": "P6_3", "property": "Bader charges", "method": {"name": "r²SCAN+rVV10, with Bader's analysis of the density", "program": "our DFT code", "known_error": "In our tests on ten compounds of lanthanides with 4f in the core, our DFT code's charge on the lanthanide was 0.03 to 0.08 e higher than VASP's, and no other element's differed by more."}, "notes": ["Sites are numbered by element in the order of the structure's list, and are given only where an element's atoms differ by 0.05 e or more.", "A Bader charge is not an oxidation state: in a salt it's usually smaller, and in an alloy it also counts how the atoms share the space.", "Our own script averages the atoms' charges, and gives any maximum of the density on a bond between two like atoms of a non-metal or metalloid to those atoms.", "The remaining notes are on the crystal's structure and ground state.", "Nd is calculated as trivalent, with its 4f electrons held in the core, so their moment and levels are left out. Its PAW file is pslibrary's, regenerated with an added f projector that was set by agreement with VASP.", "r²SCAN+rVV10 puts Cu's and Ag's filled d levels too high, so such a compound's gap is typically 0.6 to 1.1 eV too narrow, and can close."], "values": {"mean_charges_e": {"Ag": 0.13, "Nd": 1.89, "Si": 2.24, "Se": -1.15}, "charges_of_unlike_sites_e": {"Se1": -1.24, "Se2": -1.08, "Se3": -1.19}, "mean_basin_volumes_Å3": {"Ag": 19.0, "Nd": 19.7, "Si": 7.8, "Se": 30.1}}, "structure": {"cell": {"a": 10.673, "c": 6.009}, "sites": [["Ag", "2a", 0, 0, 0], ["Nd", "6c", 0.127, 0.358, 0.0452], ["Si", "2b", "1/3", "2/3", 0.6351], ["Se", "2b", "1/3", "2/3", 0.2614], ["Se", "6c", 0.0956, 0.2703, 0.5295], ["Se", "6c", 0.1081, 0.5855, 0.7837]], "relaxed_in": "r²SCAN+rVV10", "starting_structure": "a calculated one from the Materials Project"}, "ground_state": {"method": "r²SCAN+rVV10", "program": "our DFT code", "energy_above_hull_meV_per_atom": 0, "magnetic_order_without_4f_moments": "none"}, "run_times": {"this_property": ["Our DFT code, r²SCAN+rVV10 single point with Bader charges (24 atoms, 96 k-points): 36 s on 16 vCPUs (AMD EPYC)."]}}